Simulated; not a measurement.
{"fragment": "Cl", "formula": "Cl", "covered_by": "CO*, 8 in the cell, or 7.8 a nm²", "face": "Ir(111)", "about": "Part of a network of reactions for the thermal atomic layer deposition of Ir on itself. The slab was cut from the crystal at rev-vdW-DF2's lattice (a = 3.859 Å), and is 11.1 Å thick, with its lowest 67% of atoms held. In rev-vdW-DF2's tests of this slab with Cl, CO and an adatom, a finer k-mesh than the energies' moved an energy of adsorption by up to 0.02 eV (1.0%), a wider cell (where the site was the same) by 0.05 eV (2.3%), and more held layers by 0.06 eV (2.9%), where the percentages are of those energies' mean size.", "method": "Plane-wave PAW DFT in our DFT code. rev-vdW-DF2 made the structures and vibrations, from starts that learned potentials proposed, and r²SCAN+rVV10, optB88-vdW and RPBE are single points on those structures. optB88-vdW is close kin to rev-vdW-DF2, so their agreement shows little. RPBE has no dispersion, so it binds large fragments too weakly, to the slab and to each other. A star marks what is adsorbed. Energies are electronic, with no zero-point energy unless they say so. PET-MAD ran with D3 dispersion. The slab is Ir96, with its lowest 64 atoms held, in a cell of 1.03 nm² by 27.5 Å, with a dipole correction. Its k-mesh is 2×2 shifted for structures and 3×3 shifted for energies, which are extrapolated from a Gaussian smearing of 0.2 eV. Each energy had a search for lower electronic states. rev-vdW-DF2's also tested for a magnet, and the other methods have spin only where it found one. In a bond or a structure the slab's atoms are marked (s) and the layer's (l), and z is from the slab's highest atom under the layer alone. Atoms count as bonded within 1.22 times the sum of their covalent radii plus 0.1 Å, and hollows of different stacking aren't told apart. Wavenumbers are with the slab held still, so by the reduced mass the stretch of a bond to one of its atoms is too low, by up to about half where that atom is much the lighter. The layer is held still too, so the stretch of a heavy atom's bond to one of its light atoms can be several times too low. The layer's copies are spectators, and whatever the equation names is added to them. Every structure has that same count, which stay whole on the slab but are arranged anew, and its energy is taken against the layer alone, as its own search arranged it, which needn't be the lowest way. What is added can squeeze the spectators into the rest of a small cell, which can cost more than on a wide face at this coverage. Only a metal atom that is added, bare or in a complex, may bond to spectators, and not if one of its ligands is their like. Any other bond to one counts as another species, and so as another step. Whether such a layer would form, or last at a process's temperature, isn't tested here.", "the_layer_alone_in_rev-vdW-DF2": {"copies_by_their_bonds": {"C to 1 Ir": 8}}, "known_errors": ["Against 9 binding energies of H, O and small molecules on Ru, Rh and Ir, derived from measurements, the mean absolute error was 0.33 eV (29% of the mean size) in rev-vdW-DF2, 0.49 (43%) in r²SCAN+rVV10, 0.33 (29%) in optB88-vdW and 0.29 (25%) in RPBE. In rev-vdW-DF2, all of them were too strong. RPBE's error is mostly that of NH₃ and two alkanes, which it binds too weakly or not at all. In rev-vdW-DF2, 7 differences between them of over 0.2 eV (0.61 on average) were 25% off, and 100% had the right sign. So rev-vdW-DF2 missed our pass mark (0.2 eV and 25%, with differences under 50% off and 85% right in sign). Trends between faces are barely tested. No measured case had a halogen, a precursor or a large ligand, or was on Mo or a compound.", "That check is of clean faces. Among spectators only two values were checked, water's binding among O on Ru and CO's barrier to burning among O on Rh (with 0.44 of a layer, against the measured 0.5), and the mean absolute error was 0.18 eV (20% of the mean size) in rev-vdW-DF2, 0.33 (37%) in r²SCAN+rVV10, 0.18 (21%) in optB88-vdW and 0.27 (30%) in RPBE. These are too few for a pass.", "A lower arrangement may exist. A fragment that is no step's reactant has seldom had such a start.", "Of 161 random states and tops on covered faces, a search twice as long from another seed found one lower by over 0.1 eV for 29 (18%), by 1.12 eV at most, and only a higher one for 25. It found one for 1 of the 2 that had none.", "In 14 random cases with no spin in the narrower cells, VASP's r²SCAN+rVV10 gave the saddles' heights over their two ends within 0.008 eV of this program's on average (1.0% of their mean size), and 0.04 eV at worst."], "search": "The learned potential PET-MAD relaxed 56 starts, and then 32 changes to the lowest. Another learned potential relaxed the lowest again. DFT relaxed 4 of the proposed structures.", "reaction": "Cl(g) → Cl*", "its_energy_eV": {"covered": {"rev-vdW-DF2": -2.87, "r²SCAN+rVV10": -3.05, "optB88-vdW": -2.81, "RPBE": -2.01, "range": "1.04 eV, 39% of their mean size (0.24 eV without RPBE)", "signs": "agree"}, "clean": {"rev-vdW-DF2": -3.22, "r²SCAN+rVV10": -3.4, "optB88-vdW": -3.12, "RPBE": -2.56}}, "rise_from_the_clean_face_eV": {"rev-vdW-DF2": 0.35, "r²SCAN+rVV10": 0.35, "optB88-vdW": 0.31, "RPBE": 0.56, "range": "0.25 eV, 64% of their mean size (0.04 eV without RPBE)", "signs": "agree"}, "in_rev-vdW-DF2": {"bonded": "Cl to 2 Ir", "bonded_on_the_clean_face": "Cl to 3 Ir", "bonds_to_the_slab_Å": {"Cl1–Ir(s)": [2.47, 2.49]}, "bader_charge_e": -0.34, "work_function_eV": {"the_layer_alone": 6.23, "with_it": 6.21}, "wavenumbers_cm-1": "75 129 232", "to_the_nearest_spectators_Å": ["Cl1–C(l) 3.41", "Cl1–C(l) 3.43", "Cl1–C(l) 3.47"], "structure_Å": "Cl1 0.00 0.00 1.85; Ir(s) -1.33 -0.01 -0.23; Ir(s) 1.36 -0.02 -0.23; C(l) -2.53 -2.29 1.80; C(l) 2.37 -2.48 1.81; C(l) 2.88 1.95 1.79"}, "run_times": ["a search for a fragment's layers with the learned potential PET-MAD (136 atoms): 3,047 s on 16 vCPUs (AMD EPYC).", "anneals by molecular dynamics, and relaxations with a learned potential, and not DFT (112 atoms): 83 s on one shared H100.", "relaxations with a learned potential, and not DFT, 2 runs (112 to 113 atoms): 2 s each on one shared H100.", "rev-vdW-DF2 relaxation of a slab in our DFT code, 9 runs (112 to 113 atoms): 79 to 562 s each on 16 vCPUs (AMD EPYC, Intel Xeon).", "rev-vdW-DF2 single point on a slab in our DFT code, with a search for lower electronic states, 3 runs (112 to 113 atoms): 47 to 697 s each on 16 vCPUs (AMD EPYC).", "a search for a fragment's poses with the learned potential PET-MAD (97 atoms): 55 s on 16 vCPUs (AMD EPYC).", "a search for a fragment's poses among spectators with the learned potential PET-MAD (113 atoms): 177 s on 16 vCPUs (AMD EPYC).", "r²SCAN+rVV10 single point on a slab in our DFT code, with a search for lower electronic states, 2 runs (112 to 113 atoms): 358 to 979 s each on 16 vCPUs (AMD EPYC, Intel Xeon).", "optB88-vdW single point on a slab in our DFT code, with a search for lower electronic states, 2 runs (112 to 113 atoms): 72 to 102 s each on 16 vCPUs (AMD EPYC).", "RPBE single point on a slab in our DFT code, with a search for lower electronic states, 2 runs (112 to 113 atoms): 49 to 140 s each on 16 vCPUs (AMD EPYC).", "rev-vdW-DF2 force constants of an adsorbate by finite differences in our DFT code (113 atoms): 245 s on 16 vCPUs (AMD EPYC)."]}